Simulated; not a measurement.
{"material": "amorphous Hf₀.₈Al₀.₂O₁.₉ on 3C-SiC", "family": "amorphous insulators on silicon, germanium and other cubic channels", "design": {"channel": "3C-SiC", "host": "Hf", "guest": "Al", "share": 0.2, "nitrogen": 0}, "what": "one cell of amorphous Hf₀.₈Al₀.₂O₁.₉", "formula": "Al8Hf32O76", "method": "Quenched from the melt with the learned potential PET-MAD, which also gave the vibrations, and relaxed with its cell in r²SCAN (our DFT code). The gap with vibrations is from one snapshot, so its difference from the gap at rest is noisy. A gap is at Γ. It passes over one filled level for every 20 anions, and up to as many empty ones that are spread over fewer than ten atoms. The optical permittivity is from r²SCAN in VASP.", "check_against_measurements": {"summary": "This method failed its check, against internal photoemission from one group on 12 channels and photoemission from seven groups on silicon. Between channels, a change in the insulator's conduction edge over the channel's valence edge was 0.68 eV off (root mean square), where 0.5 was allowed and predicting no change gives 0.70. A change of insulator was 0.69 eV off for electrons, against 0.64, and 0.87 for holes, against 0.92. Without silica, both were about twice as far off as predicting no change. Against internal photoemission, the conduction edges of insulators other than silica lay 0.5 eV too low on silicon, on average, and 0.5 eV too high on germanium. Barriers for holes were 0.7 eV too high on average, and Al₂O₃'s and HfO₂'s on silicon 0.9 to 2.3 eV too high. Nine of the alloy channels weren't compared, SiGe among them. The channel's gap, which the barrier for electrons subtracts, is unchecked, as are the density, the permittivity and the bonds.", "properties": {}}, "caveats": ["By our own rule, a cell is partly crystallised if its cations' strongest Bragg peak is over half a perfect crystal's. Glassy ones have 0.15 to 0.4 of it, and some lie between.", "The hybrid's gaps of these glasses can miss those of real films by about 2 eV either way. Silica's is 9.9 eV against a measured 8.9 (Afanas'ev and Stesmans, 2000)."], "quench_ps": 13.8, "partly_crystallised": false, "density_g_cm3": 7.706, "optical_permittivity_zz": 3.814, "gap_ev": {"r2scan": 4.572, "hse06": 5.661, "dielectric_dependent_pbe0": 6.54, "dielectric_dependent_pbe0_with_vibrations": 6.411}, "cations": {"Al": {"anions_around": 4.0, "median_bond_angstrom": 1.783}, "Hf": {"anions_around": 6.156, "median_bond_angstrom": 2.097}}, "largest_force_left_ev_angstrom": 0.04, "structure_from_learned_potential": {"lattice_angstrom": [[11.543, 0.0, 0.0], [0.0, 11.543, 0.0], [0.0, 0.0, 11.543]], "sites_fractional": [["O", 0.6176, 0.1752, 0.3747], ["O", 0.8374, 0.0589, 0.441], ["O", 0.9571, 0.6347, 0.5778], ["O", 0.2634, 0.3309, 0.5524], ["Hf", 0.3152, 0.4878, 0.4803], ["Hf", 0.1702, 0.937, 0.5216], ["Al", 0.6304, 0.6424, 0.9143], ["Hf", 0.8222, 0.2771, 0.1111], ["O", 0.2165, 0.5628, 0.0105], ["O", 0.9041, 0.4398, 0.1598], ["O", 0.9949, 0.9082, 0.4807], ["Hf", 0.5058, 0.8924, 0.9136], ["O", 0.8452, 0.4313, 0.6891], ["O", 0.12, 0.4702, 0.217], ["Al", 0.7673, 0.152, 0.3431], ["Hf", 0.8792, 0.9093, 0.3426], ["Al", 0.696, 0.6835, 0.4464], ["O", 0.0713, 0.3265, 0.7838], ["O", 0.3103, 0.3764, 0.8276], ["Hf", 0.0743, 0.1657, 0.7361], ["O", 0.6245, 0.8835, 0.1734], ["Hf", 0.2086, 0.9821, 0.9714], ["O", 0.47, 0.7915, 0.0525], ["Hf", 0.3226, 0.2375, 0.9463], ["O", 0.0267, 0.6685, 0.3362], ["O", 0.8015, 0.9329, 0.6958], ["Hf", 0.4874, 0.5772, 0.2799], ["O", 0.6484, 0.6669, 0.295], ["O", 0.3987, 0.5781, 0.1285], ["O", 0.4622, 0.9434, 0.3784], ["O", 0.2337, 0.8119, 0.4131], ["O", 0.3446, 0.4511, 0.3066], ["O", 0.6983, 0.6491, 0.0577], ["Hf", 0.3826, 0.6167, 0.7659], ["O", 0.7597, 0.584, 0.8636], ["O", 0.385, 0.4924, 0.6448], ["O", 0.7705, 0.1665, 0.7633], ["O", 0.2898, 0.8964, 0.1151], ["O", 0.4283, 0.1965, 0.8005], ["Hf", 0.5005, 0.0813, 0.4703], ["Hf", 0.6395, 0.8396, 0.6686], ["Hf", 0.3527, 0.0371, 0.7347], ["O", 0.4248, 0.7491, 0.2854], ["Hf", 0.782, 0.0846, 0.6026], ["O", 0.9397, 0.1876, 0.6273], ["O", 0.9819, 0.4405, 0.4302], ["O", 0.8108, 0.7896, 0.4479], ["O", 0.9788, 0.5253, 0.8849], ["Hf", 0.6698, 0.0461, 0.1102], ["O", 0.1799, 0.043, 0.3692], ["Hf", 0.2758, 0.4466, 0.1349], ["Hf", 0.5016, 0.2503, 0.2298], ["Hf", 0.8258, 0.0303, 0.8766], ["O", 0.9658, 0.6577, 0.0865], ["O", 0.1258, 0.8119, 0.9702], ["O", 0.5235, 0.3441, 0.5512], ["O", 0.199, 0.5974, 0.7754], ["O", 0.8111, 0.1268, 0.0179], ["Hf", 0.8529, 0.5352, 0.0098], ["Al", 0.0338, 0.5761, 0.4628], ["O", 0.4099, 0.7302, 0.6439], ["Hf", 0.975, 0.8399, 0.0752], ["O", 0.7881, 0.3785, 0.9836], ["Hf", 0.3999, 0.3174, 0.6726], ["O", 0.8574, 0.8859, 0.9688], ["O", 0.7435, 0.2561, 0.5552], ["O", 0.3832, 0.0173, 0.9267], ["O", 0.5059, 0.5705, 0.8734], ["Hf", 0.1155, 0.0981, 0.2015], ["O", 0.0571, 0.0022, 0.0643], ["O", 0.1725, 0.1021, 0.5992], ["O", 0.4388, 0.6072, 0.444], ["Hf", 0.926, 0.8018, 0.61], ["Hf", 0.4103, 0.7874, 0.4755], ["O", 0.193, 0.3445, 0.0106], ["O", 0.2395, 0.127, 0.0869], ["Al", 0.8335, 0.2882, 0.6805], ["O", 0.1102, 0.8169, 0.6323], ["O", 0.6122, 0.7741, 0.8338], ["O", 0.6428, 0.992, 0.9455], ["O", 0.8194, 0.2897, 0.3109], ["Hf", 0.147, 0.4536, 0.874], ["Al", 0.0582, 0.6061, 0.1941], ["Hf", 0.8772, 0.5854, 0.7392], ["Al", 0.1308, 0.7837, 0.3078], ["Hf", 0.9983, 0.3561, 0.2889], ["Hf", 0.1454, 0.7662, 0.7971], ["O", 0.6993, 0.5357, 0.4798], ["O", 0.8392, 0.8098, 0.2008], ["O", 0.6258, 0.0113, 0.5709], ["O", 0.9858, 0.0534, 0.827], ["Hf", 0.3022, 0.7174, 0.0535], ["O", 0.9703, 0.7439, 0.7785], ["O", 0.1448, 0.2564, 0.3212], ["Hf", 0.2418, 0.1915, 0.4472], ["O", 0.5015, 0.0731, 0.1667], ["O", 0.038, 0.8991, 0.2534], ["O", 0.3418, 0.9388, 0.5693], ["O", 0.4018, 0.3133, 0.0999], ["O", 0.181, 0.5774, 0.4909], ["Al", 0.7013, 0.7486, 0.1749], ["O", 0.3923, 0.1507, 0.5896], ["O", 0.7655, 0.7146, 0.6602], ["O", 0.2131, 0.1365, 0.8522], ["O", 0.4967, 0.9386, 0.7426], ["Hf", 0.4472, 0.9006, 0.2025], ["O", 0.9836, 0.2081, 0.1742], ["O", 0.3923, 0.1883, 0.3595], ["Hf", 0.6588, 0.3763, 0.4544], ["O", 0.329, 0.7517, 0.8815], ["O", 0.5696, 0.4042, 0.2984], ["O", 0.5893, 0.7777, 0.5124], ["O", 0.1763, 0.7071, 0.1853], ["O", 0.6571, 0.2249, 0.1476], ["O", 0.7915, 0.0408, 0.2388], ["O", 0.2187, 0.9308, 0.7927]]}, "structure_after_r2scan": {"lattice_angstrom": [[11.573, 0.029, 0.006], [0.029, 11.639, 0.123], [0.006, 0.123, 11.429]], "sites_fractional": [["O", 0.6147, 0.1706, 0.3782], ["O", 0.8442, 0.0642, 0.4396], ["O", 0.956, 0.6354, 0.5763], ["O", 0.2689, 0.3275, 0.5516], ["Hf", 0.313, 0.4875, 0.4815], ["Hf", 0.1718, 0.9378, 0.5216], ["Al", 0.6305, 0.645, 0.9131], ["Hf", 0.821, 0.2797, 0.1131], ["O", 0.2104, 0.5609, 0.0156], ["O", 0.9113, 0.4379, 0.157], ["O", 0.997, 0.9063, 0.479], ["Hf", 0.5177, 0.899, 0.9132], ["O", 0.8478, 0.4305, 0.6894], ["O", 0.1211, 0.4713, 0.2231], ["Al", 0.7636, 0.1529, 0.3427], ["Hf", 0.8779, 0.9119, 0.3435], ["Al", 0.6924, 0.687, 0.4497], ["O", 0.0711, 0.3256, 0.7866], ["O", 0.3093, 0.3763, 0.8299], ["Hf", 0.0791, 0.1685, 0.7362], ["O", 0.6222, 0.8843, 0.1561], ["Hf", 0.207, 0.9815, 0.9696], ["O", 0.4656, 0.7922, 0.0442], ["Hf", 0.3223, 0.2387, 0.95], ["O", 0.0229, 0.6655, 0.3357], ["O", 0.8102, 0.9362, 0.6958], ["Hf", 0.4875, 0.5762, 0.2787], ["O", 0.6445, 0.6741, 0.2967], ["O", 0.398, 0.5744, 0.1272], ["O", 0.4702, 0.9346, 0.3713], ["O", 0.2311, 0.8116, 0.4139], ["O", 0.3474, 0.4478, 0.3091], ["O", 0.697, 0.6514, 0.0587], ["Hf", 0.3741, 0.6128, 0.7633], ["O", 0.7587, 0.585, 0.8633], ["O", 0.3842, 0.4893, 0.6449], ["O", 0.7775, 0.1689, 0.7603], ["O", 0.2874, 0.8942, 0.1136], ["O", 0.4305, 0.196, 0.807], ["Hf", 0.4964, 0.0684, 0.4715], ["Hf", 0.6489, 0.8436, 0.6689], ["Hf", 0.3545, 0.0381, 0.7372], ["O", 0.4201, 0.7466, 0.2766], ["Hf", 0.7849, 0.0872, 0.6002], ["O", 0.947, 0.1881, 0.6236], ["O", 0.9774, 0.4361, 0.4318], ["O", 0.8031, 0.797, 0.4506], ["O", 0.9755, 0.5202, 0.8891], ["Hf", 0.6691, 0.0508, 0.1072], ["O", 0.1768, 0.0448, 0.3699], ["Hf", 0.275, 0.4439, 0.1383], ["Hf", 0.5034, 0.2489, 0.233], ["Hf", 0.8314, 0.0369, 0.8782], ["O", 0.9627, 0.6594, 0.0874], ["O", 0.1212, 0.8158, 0.9687], ["O", 0.5293, 0.3495, 0.5542], ["O", 0.1912, 0.5919, 0.7741], ["O", 0.8138, 0.1323, 0.0191], ["Hf", 0.8499, 0.5379, 0.0134], ["Al", 0.0288, 0.5709, 0.4625], ["O", 0.377, 0.7277, 0.6369], ["Hf", 0.9747, 0.8408, 0.0771], ["O", 0.7751, 0.3867, 0.9926], ["Hf", 0.4059, 0.3162, 0.6742], ["O", 0.857, 0.8908, 0.9706], ["O", 0.7494, 0.2581, 0.5511], ["O", 0.3842, 0.0086, 0.9258], ["O", 0.5062, 0.5795, 0.8667], ["Hf", 0.1149, 0.0974, 0.2009], ["O", 0.0569, 0.0026, 0.0664], ["O", 0.1791, 0.1001, 0.6013], ["O", 0.4356, 0.6069, 0.4416], ["Hf", 0.9287, 0.8011, 0.612], ["Hf", 0.407, 0.7844, 0.4706], ["O", 0.1917, 0.343, 0.016], ["O", 0.2399, 0.1251, 0.0858], ["Al", 0.8418, 0.2889, 0.6748], ["O", 0.1096, 0.8206, 0.635], ["O", 0.6213, 0.7797, 0.8358], ["O", 0.6474, 0.0055, 0.9377], ["O", 0.8164, 0.2901, 0.3083], ["Hf", 0.1439, 0.4523, 0.8772], ["Al", 0.0584, 0.6053, 0.1929], ["Hf", 0.8779, 0.5829, 0.7403], ["Al", 0.1265, 0.7802, 0.3108], ["Hf", 0.0005, 0.3543, 0.2902], ["Hf", 0.1469, 0.7641, 0.7985], ["O", 0.6996, 0.539, 0.4793], ["O", 0.8367, 0.8125, 0.2028], ["O", 0.6319, 0.0087, 0.5689], ["O", 0.9929, 0.0584, 0.8326], ["Hf", 0.3013, 0.7146, 0.0553], ["O", 0.9719, 0.738, 0.78], ["O", 0.1499, 0.2588, 0.3205], ["Hf", 0.2445, 0.1906, 0.4476], ["O", 0.5013, 0.0742, 0.1637], ["O", 0.0359, 0.8961, 0.2546], ["O", 0.3494, 0.948, 0.5559], ["O", 0.4016, 0.3118, 0.1024], ["O", 0.1759, 0.5712, 0.4894], ["Al", 0.701, 0.7521, 0.1732], ["O", 0.4016, 0.1516, 0.5937], ["O", 0.7689, 0.7167, 0.6619], ["O", 0.2185, 0.1351, 0.8513], ["O", 0.4968, 0.9345, 0.7398], ["Hf", 0.4463, 0.9, 0.1953], ["O", 0.9837, 0.2073, 0.1786], ["O", 0.3932, 0.1797, 0.3597], ["Hf", 0.6624, 0.3805, 0.4541], ["O", 0.3154, 0.7382, 0.8812], ["O", 0.5716, 0.4049, 0.2979], ["O", 0.5829, 0.7715, 0.5237], ["O", 0.1735, 0.7075, 0.1865], ["O", 0.6574, 0.225, 0.1503], ["O", 0.7832, 0.0391, 0.2419], ["O", 0.2223, 0.9295, 0.791]]}, "run_times": ["r²SCAN and HSE06 on the channel's crystal in our DFT code (8 atoms): 9 s on 16 vCPUs (AMD EPYC).", "melt, quench and vibrations of the glass with PET-MAD, 6 runs (116 atoms): 1,861 to 2,797 s each on 4 vCPUs (AMD EPYC).", "r²SCAN relaxation of the glass in our DFT code, 6 runs (116 atoms): 190 to 754 s each on 16 vCPUs (AMD EPYC, Intel Xeon).", "levels of the glass in our DFT code, once with HSE06 and twice with dielectric-dependent PBE0, 6 runs (116 atoms): 586 to 992 s each on 16 vCPUs (AMD EPYC, Intel Xeon).", "melt and quench of the insulator on the channel with PET-MAD, 10 runs (237 atoms): 567 to 1,120 s each on 16 vCPUs (AMD EPYC, Intel Xeon).", "r²SCAN relaxation of the stack in our DFT code, 10 runs (237 atoms): 98 to 261 s each on 16 vCPUs (AMD EPYC, Intel Xeon)."]}